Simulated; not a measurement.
{"formula": "C10H10N4O8U", "space_group": "P-1", "property": "orbital make-up of the electronic states", "method": {"name": "r²SCAN+rVV10, with Löwdin's projections of the states", "program": "our DFT code", "known_error": "In our tests on 61 crystals, our DFT code and VASP agreed within 0.05 eV on a centre and 1 point on a share nine times in ten, but another choice of orbitals often changes a share by 10 to 60% of itself, and typically moves a centre by 0.1 eV, or by 0.3 for an early metal's d and 0.7 for a metal's p."}, "notes": ["Our DFT code projects the states on free atoms' orbitals, made orthogonal by Löwdin's method, and our own script averages over energy, so counts and shares are approximate.", "A shell's centre is the mean energy of the middle 80% of its filled states, over all its element's atoms, and its marks are the means around their 10% and 90% points. Its count includes its share of the bonds, so a formally empty shell has one too.", "Energies are from the valence-band top, and states are counted down to −12 eV. A shell may have gaps between its marks, so its centre is a mean and needn't be a level. Weight in a distant band can pull a mark far out, and the centre too.", "In reality the 5f states of U are much changed by spin–orbit coupling and by correlation, which are left out, so their figures are only a rough guide.", "The shares of the highest filled and the lowest empty state are means over any states that are degenerate with them. Those within 0.3 eV can differ, since a flatter band nearby can outweigh that state.", "The rest of the states lies in shells that aren't named, such as most elements' outer s, or in no orbital, as between the atoms. Most metals' empty p shells aren't projected on, so their neighbours' counts and shares take in part of that weight.", "The d shell of U is wide enough to take in part of the neighbours' states, so its weight in the filled states can be too high.", "The remaining notes are on the crystal's structure and ground state.", "In a crystal of molecules, the gap in r²SCAN+rVV10 was typically 35 to 45% narrower than by G₀W₀ in our tests.", "With spin–orbit coupling a gap in r²SCAN+rVV10 is usually too narrow, so it needn't be nearer the real one than the gap without."], "caution": "Some of these results are doubtful; see the notes after them.", "structure": {"cell": {"a": 7.812, "b": 7.732, "c": 11.814, "alpha": 84.42, "beta": 75.73, "gamma": 88.34}, "sites": [["U", "2i", 0.1197, 0.1972, 0.2456], ["C", "2i", 0.0154, 0.5627, 0.3672], ["C", "2i", 0.0959, 0.8155, 0.1001], ["C", "2i", 0.1639, 0.6812, 0.031], ["C", "2i", 0.2095, 0.5685, 0.3589], ["C", "2i", 0.2843, 0.6987, 0.4043], ["C", "2i", 0.3739, 0.8652, 0.118], ["C", "2i", 0.4384, 0.7267, 0.0527], ["C", "2i", 0.4451, 0.4247, 0.6586], ["C", "2i", 0.4803, 0.4432, 0.2973], ["C", "2i", 0.4932, 0.9807, 0.158], ["O", "2i", 0.0309, 0.5599, 0.6854], ["O", "2i", 0.0853, 0.3316, 0.5793], ["O", "2i", 0.0846, 0.0943, 0.3898], ["O", "2i", 0.1495, 0.2902, 0.0982], ["O", "2i", 0.1609, 0.905, 0.7479], ["O", "2i", 0.3186, 0.0464, 0.548], ["O", "2i", 0.3455, 0.0486, 0.8668], ["O", "2i", 0.4162, 0.1064, 0.2129], ["N", "2i", 0.202, 0.9082, 0.1433], ["N", "2i", 0.307, 0.4406, 0.3056], ["N", "2i", 0.3333, 0.6353, 0.0078], ["N", "2i", 0.4578, 0.7023, 0.3949], ["H", "2i", 0.0435, 0.1519, 0.8809], ["H", "2i", 0.077, 0.6111, -0.0066], ["H", "2i", 0.2029, 0.8009, 0.4474], ["H", "2i", 0.2269, 0.9606, 0.6665], ["H", "2i", 0.2296, 0.9418, 0.8026], ["H", "2i", 0.2286, 0.1266, 0.5306], ["H", "2i", 0.3043, 0.4231, 0.6654], ["H", "2i", 0.4124, 0.121, 0.5586], ["H", "2i", 0.4229, 0.3083, 0.965], ["H", "2i", 0.4406, 0.661, 0.7444]], "relaxed_in": "r²SCAN+rVV10", "starting_structure": "a measured one from the Crystallography Open Database"}, "values": {"filled_shells": {"U 6d": {"electrons_per_atom": 1.8, "centre_eV": -3.51, "lower_mark_eV": -6.7, "upper_mark_eV": -1.8}, "U 5f": {"electrons_per_atom": 2.6, "centre_eV": -1.88, "lower_mark_eV": -4.1, "upper_mark_eV": -0.7}, "C 2p": {"electrons_per_atom": 2.5, "centre_eV": -5.31, "lower_mark_eV": -10.3, "upper_mark_eV": -1.0}, "O 2p": {"electrons_per_atom": 4.6, "centre_eV": -2.96, "lower_mark_eV": -6.8, "upper_mark_eV": -0.7}, "N 2p": {"electrons_per_atom": 3.5, "centre_eV": -4.0, "lower_mark_eV": -9.6, "upper_mark_eV": -0.5}, "H 1s": {"electrons_per_atom": 0.6, "centre_eV": -5.91, "lower_mark_eV": -9.6, "upper_mark_eV": -2.9}}, "shares_within_0.3_eV_of_the_valence_band_top_percent": {"N 2p": 35, "O 2p": 33, "C 2p": 17, "H 1s": 3, "U 5f": 1, "U 6d": 1, "the rest": 10}, "shares_within_0.3_eV_of_the_conduction_band_bottom_percent": {"U 5f": 95, "O 2p": 2, "C 2p": 1, "N 2p": 1, "U 6d": 1, "the rest": 1}, "shares_of_the_highest_filled_state_percent": {"N 2p": 38, "O 2p": 28, "C 2p": 19, "H 1s": 3, "U 6d": 1, "the rest": 11}, "shares_of_the_lowest_empty_state_percent": {"U 5f": 96, "C 2p": 2, "N 2p": 1, "O 2p": 1}}, "ground_state": {"method": "r²SCAN+rVV10", "program": "our DFT code", "energy_above_hull_meV_per_atom": 213, "magnetic_order": "none"}, "notes_on_the_results": {"notes": ["What a shell has below the lowest energy that is counted, as in the 2s bands of N, O and F, is left out, so its count can be short. That limit may run through a band here, so the marks and centres of C 2p may depend on it.", "The remaining notes are on the crystal's structure and ground state.", "Its volume ends 6% smaller than in the measured structure from which it began. The calculation leaves out thermal and zero-point expansion.", "The ground state's band edges weren't searched for again with spin–orbit coupling, so its gap with that may be too wide."]}, "run_times": {"this_property": ["Our DFT code, r²SCAN+rVV10 single point with density of states (66 atoms, 48 k-points, 320-point k-mesh for the density of states): 3.4 min on 16 vCPUs (AMD EPYC)."]}}